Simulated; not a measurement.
{"step": "CH3C(CH)(CH2)NH2* → CH3C(C)(CH2)NH2* + H*", "face": "β-Mo₂N(001)", "about": "Part of a network of reactions for the thermal atomic layer deposition of Mo2N on itself. The slab was cut from the crystal at rev-vdW-DF2's lattice (a = 4.244, c = 7.987 Å), and is 10.3 Å thick, with its lowest 67% of atoms held and Mo and N outermost. In rev-vdW-DF2 it had the lowest surface energy of 12 endings with the film's own formula, of 8 low-index faces that aren't polar, each in its smallest cell. In rev-vdW-DF2's tests of this slab with Cl, CO and an adatom, a finer k-mesh than the energies' moved an energy of adsorption by up to 0.03 eV (1.3%), a wider cell (where the site was the same) by 0.01 eV (0.4%), and more held layers by 0.01 eV (0.6%), where the percentages are of those energies' mean size. In rev-vdW-DF2 3.5% of the bulk crystal's phonon modes are imaginary, down to 125i cm⁻¹, so it may distort, though this slab didn't. By that functional's static energies this ending would take up more N wherever the film is stable, so a lone fragment here binds to a face that would probably be partly covered. Vibrations are taken on a rigid slab, so by the reduced mass the stretch of a bond to one of its N, other than H's, can be a quarter or more too low. The film is taken to be this form of the crystal, though it may grow in another, or be amorphous.", "method": "Plane-wave PAW DFT in our DFT code. rev-vdW-DF2 made the structures and vibrations, from starts that learned potentials proposed, and r²SCAN+rVV10, optB88-vdW and RPBE are single points on those structures. optB88-vdW is close kin to rev-vdW-DF2, so their agreement shows little, and RPBE has no dispersion, so it binds large fragments too weakly. A star marks what is adsorbed. Each fragment is alone in its cell on a clean face, where a film that grows is crowded and rough. Energies are electronic, with no zero-point energy unless they say so. The slab is Mo72N36, with its lowest 72 atoms held, in a cell of 1.08 nm² by 27.5 Å, with a dipole correction. Its k-mesh is 2×2 shifted for structures and 3×3 shifted for energies, which are extrapolated from a Gaussian smearing of 0.2 eV. Each energy had a search for lower electronic states. rev-vdW-DF2's also tested for a magnet, and the other methods have spin only where it found one. Wavenumbers are with the slab held still, so by the reduced mass the stretch of a bond to one of its atoms is too low, by up to about half where that atom is much the lighter. Reactants and products are each at their lowest found, and apart, from runs that aren't among those timed here. Atoms count as bonded within 1.22 times the sum of their covalent radii plus 0.1 Å, and hollows of different stacking aren't told apart.", "search": "The learned potential PET-MAD began 18 scans and 40 guesses with the bonds half made, and refined the lowest, which it also tried at 24 other places. Another learned potential climbed from 32 copies of the lowest tops. DFT tried 2 of the lowest paths, and a lower one may exist. Moves between sites and conformers are taken to be faster than the step. One calculator jumped between all these structures, which is the likely cause of any warning on its trajectory's energy.", "known_errors": ["Against 15 barriers of small molecules on Ru, Rh, Ir and NiAl, derived from measurements (three are those of functionals that match molecular beams, one of them RPBE), the mean absolute error was 0.41 eV (46% of the mean size) in rev-vdW-DF2, 0.50 (55%) in r²SCAN+rVV10, 0.35 (39%) in optB88-vdW and 0.16 (18%) in RPBE. On average rev-vdW-DF2 put the 7 from the gas 0.56 eV (77%) too low, the 5 splittings on the surface 0.29 eV (31%) too low and the 3 recombinations 0.28 eV (22%) too high. In rev-vdW-DF2, 29 differences between them of over 0.2 eV (0.87 on average) were 58% off, and 86% had the right sign. So rev-vdW-DF2 missed our pass mark (0.2 eV and 25%, with differences under 50% off and 85% right in sign). RPBE met it. Trends between faces are barely tested. No measured case had a halogen, a precursor or a large ligand, or was on Mo or a silicide.", "A random 162 steps were searched again on PET-MAD alone, about three times as hard and from another seed. In rev-vdW-DF2 its top was over 0.1 eV lower (about 14% of a typical barrier) in 24, and that much higher in 11. Only 10 of the lower ones were converged saddles that lead to the products, and those were at most 0.5 eV lower.", "As a test of the program alone, VASP made r²SCAN+rVV10 single points on the same structures for 1099 steps of smaller fragments without spin. Its barriers differed from our DFT code's by a mean 0.004 eV (0.6% of their mean size), and by at most 0.03."], "outcome": "The top is a saddle that was converged on DFT's forces, with a negative curvature along its mode. DFT relaxations from its two sides gave the structures before and after it. Those could stop at 0.05 eV/Å, so either may be a shelf and no true minimum.", "top_above_the_reactants_eV": {"rev-vdW-DF2": 0.28, "r²SCAN+rVV10": 0.34, "optB88-vdW": 0.38, "RPBE": 0.33, "range": "0.10 eV, 30% of their mean size (0.10 eV without RPBE)"}, "reaction_energy_eV": {"rev-vdW-DF2": -0.25, "r²SCAN+rVV10": -0.13, "optB88-vdW": -0.12, "RPBE": -0.17, "range": "0.13 eV, 78% of their mean size (0.13 eV without RPBE)", "signs": "agree"}, "rates": {"about": "By transition-state theory, at kT/h over the highest in free energy of the top and the two sides, with no tunnelling, diffusion or count of equivalent paths. Where two fragments meet, a constant is per site, and is to be multiplied by both coverages. The adsorbate's atoms vibrate harmonically on a rigid slab, with imaginary modes and those under 50 cm⁻¹ raised to that, which understates the entropy of what is loosely bound.", "°C": [200, 300, 400], "forward": {"rev-vdW-DF2_zero_point_change_to_the_top_eV": -0.12, "rev-vdW-DF2_prefactor_over_the_top_at_300_°C_per_s": "8.9e+12", "log10_rate_constant_per_s": {"rev-vdW-DF2": [11.1, 11.5, 11.8], "r²SCAN+rVV10": [10.5, 11.0, 11.3], "optB88-vdW": [10.1, 10.7, 11.0], "RPBE": [10.6, 11.1, 11.4], "range": [1.0, 0.8, 0.8], "range_without_RPBE": [1.0, 0.8, 0.8]}}, "backward": {"rev-vdW-DF2_zero_point_change_to_the_top_eV": 0.05, "rev-vdW-DF2_prefactor_over_the_top_at_300_°C_per_s": "5.5e+12", "log10_rate_constant_per_s": {"rev-vdW-DF2": [6.5, 7.6, 8.3], "r²SCAN+rVV10": [7.2, 8.2, 8.9], "optB88-vdW": [6.9, 7.9, 8.6], "RPBE": [6.9, 7.9, 8.7], "range": [0.7, 0.6, 0.6], "range_without_RPBE": [0.7, 0.6, 0.6]}}}, "in_rev-vdW-DF2": {"apart": {"CH3C(CH)(CH2)NH2*": "C to 2 Mo; C to 1 Mo; N to 1 Mo", "CH3C(C)(CH2)NH2*": "C to 4 Mo; C to 1 Mo; N to 1 Mo", "H*": "H to 4 Mo"}, "along_the_path": {"before": {"eV_against_the_top_on_the_structures_mesh": -0.27, "parting_C1–H2_Å": 1.11, "bonded": "C to 2 Mo; C to 1 Mo; N to 1 Mo"}, "top": {"eV_against_the_top_on_the_structures_mesh": 0.0, "parting_C1–H2_Å": 1.43, "bonded": "C to 4 Mo; H to 1 Mo; C to 1 Mo; N to 1 Mo"}, "after": {"eV_against_the_top_on_the_structures_mesh": -0.5, "parting_C1–H2_Å": 2.5, "bonded": "C to 4 Mo; H to 1 Mo; C to 1 Mo; N to 1 Mo"}}, "at_the_top": {"bonds_to_the_slab_Å": {"C1–Mo(s)": [2.17, 2.17, 2.37, 2.59], "H2–Mo(s)": [1.78], "C4–Mo(s)": [2.21], "N11–Mo(s)": [2.24]}, "own_bonds_Å": {"C1–C3": 1.54, "C3–C4": 1.53, "C3–C7": 1.53, "C3–N11": 1.52}, "bader_charge_e": -1.13, "bader_charges_e": {"C1": -0.72, "C3": 0.32, "C4": -0.26, "C7": 0.01, "N11": -1.01}, "work_function_eV": {"clean": 4.15, "with_it": 3.6}, "d_band_centre_of_the_bonded_atoms_when_clean_eV": -0.3, "largest_move_of_a_slab_atom_Å": 0.18, "wavenumbers_cm-1": "510i 135 155 169 243 256 336 342 397 472 530 561 585 631 650 760 805 888 919 971 990 1003 1022 1142 1163 1237 1343 1387 1425 1435 1548 1763 2923 2930 2986 2992 3010 3323 3405", "structure_Å": "C1 0.00 0.00 0.89; H2 -0.93 -0.95 1.41; C3 0.85 0.11 2.17; C4 1.71 1.35 1.95; H5 2.70 1.27 2.42; H6 1.20 2.23 2.38; C7 0.07 0.11 3.49; H8 -0.61 0.97 3.51; H9 -0.53 -0.81 3.60; H10 0.76 0.18 4.34; N11 1.71 -1.13 2.04; H12 2.63 -1.01 2.48; H13 1.25 -1.93 2.49; Mo(s) -1.21 -1.35 -0.30; Mo(s) 1.74 1.55 -0.25; Mo(s) -1.13 1.46 -0.24; Mo(s) 1.65 -1.32 -0.19"}}, "run_times": ["a search for a fragment's poses with the learned potential PET-MAD (121 atoms): 797 s on 16 vCPUs (AMD EPYC).", "a search for a step's saddles with the learned potential PET-MAD (121 atoms): 1,122 s on 16 vCPUs (Intel Xeon).", "rev-vdW-DF2 search for a saddle and its ends in our DFT code, with the learned potential PET-MAD choosing the steps (121 atoms): 786 s on 16 vCPUs (AMD EPYC).", "rev-vdW-DF2 relaxation of a slab in our DFT code (108 atoms): 56 s on 16 vCPUs (AMD EPYC).", "rev-vdW-DF2 single point on a slab in our DFT code, with a search for lower electronic states, 3 runs (108 to 121 atoms): 31 to 1,725 s each on 16 vCPUs (AMD EPYC, Intel Xeon).", "r²SCAN+rVV10 single point on a slab in our DFT code, with a search for lower electronic states, 2 runs (108 to 121 atoms): 227 to 255 s each on 16 vCPUs (AMD EPYC).", "optB88-vdW single point on a slab in our DFT code, with a search for lower electronic states, 2 runs (108 to 121 atoms): 95 to 152 s each on 16 vCPUs (Intel Xeon).", "RPBE single point on a slab in our DFT code, with a search for lower electronic states, 2 runs (108 to 121 atoms): 60 to 122 s each on 16 vCPUs (AMD EPYC, Intel Xeon).", "searches for saddles and their ends with a learned potential, and not DFT (121 atoms): 16 s on one shared H100.", "rev-vdW-DF2 force constants of an adsorbate by finite differences in our DFT code, 3 runs (121 atoms): 639 to 777 s each on 16 vCPUs (AMD EPYC, Intel Xeon)."]}